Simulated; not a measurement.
{"formula": "Sc2HfRh4Zn", "space_group": "R-3m", "property": "Bader charges", "method": {"name": "r²SCAN, with Bader's analysis of the density", "program": "our DFT code", "known_error": "In our tests on over 100 crystals, our DFT code's and VASP's mean charges of an element differed by 0.01 e in the median, and by about 0.3 e at most, in perchlorates, where our DFT code's match a calculation with all the electrons."}, "notes": ["Sites are numbered by element in the order of the structure's list, and are given only where an element's atoms differ by 0.05 e or more.", "A Bader charge is not an oxidation state: in a salt it's usually smaller, and in an alloy it also counts how the atoms share the space.", "Our own script averages the atoms' charges, and gives any maximum of the density on a bond between two like atoms of a non-metal or metalloid to those atoms.", "Electrons between the atoms, as in an electride, count as an atom's unless the density has a maximum there.", "The values leave out spin–orbit coupling."], "structure": {"cell": {"a": 4.475, "c": 21.9}, "sites": [["Sc", "6c", 0, 0, 0.243], ["Hf", "3a", 0, 0, 0], ["Rh", "6c", 0, 0, 0.1226], ["Rh", "6c", 0, 0, 0.3742], ["Zn", "3b", 0, 0, 0.5]], "relaxed_in": "r²SCAN", "starting_structure": "a calculated one from the Alexandria database"}, "values": {"mean_charges_e": {"Sc": 1.58, "Hf": 1.65, "Rh": -1.25, "Zn": 0.19}, "charges_of_unlike_sites_e": {"Rh1": -1.19, "Rh2": -1.32}, "mean_basin_volumes_Å3": {"Sc": 9.7, "Hf": 12.7, "Rh": 20.4, "Zn": 13.1}}, "ground_state": {"method": "r²SCAN", "program": "our DFT code", "energy_above_hull_meV_per_atom": 21, "magnetic_order": "none"}, "run_times": {"this_property": ["Our DFT code, r²SCAN single point with Bader charges (8 atoms, 864 k-points): 24 s on 4 vCPUs (AMD EPYC)."]}}